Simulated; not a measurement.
{"material": "β-In₀.₂₅Ga₁.₇₅O₃/β-Al₀.₂₅Ga₁.₇₅O₃ on β-In₀.₂₅Ga₁.₇₅O₃(001)", "family": "junctions of β-Ga₂O₃'s alloys", "design": {"substrate": "beta-In0.25Ga1.75O3", "face": "001", "first": "beta-In0.25Ga1.75O3", "second": "beta-Al0.25Ga1.75O3"}, "junction": "β-In₀.₂₅Ga₁.₇₅O₃/β-Al₀.₂₅Ga₁.₇₅O₃ on β-In₀.₂₅Ga₁.₇₅O₃(001)", "structure": "β-gallia", "substrate": "β-In₀.₂₅Ga₁.₇₅O₃", "face": "(001)", "method": {"program": "dft", "version": "0.2.0 for most permittivities and relaxations of superlattices", "settings": "PAW at 520 eV. Each layer is relaxed in r²SCAN as a strained bulk crystal. Its band edges are those of a dielectric-dependent hybrid, which is PBE0 with its share of exact exchange set once to the inverse of the layer's electronic permittivity in r²SCAN. r²SCAN adds the shifts from a finer k-mesh and from spin–orbit coupling. The potentials at the atoms of an r²SCAN superlattice line up the two layers, whose middles are held while the interfaces relax, and the barriers are the mean of its two interfaces'."}, "check_against_measurements": {"summary": "The barrier for electrons was compared with 10 measured junctions of β-(Al,Ga)₂O₃ on β-Ga₂O₃ (Bhuiyan et al., 2020, 2021 and 2023; Wakabayashi et al., 2018), each a valence offset from photoemission plus measured gaps, with up to 52% Al, which was rounded to eighths. Its mean error was 0.07 eV in a value and 0.12 eV in a change between two junctions, but nine of the ten come from one laboratory and are uncertain by 0.15 to 0.2 eV, and four are on (100), which isn't offered here since its calculated value depends by up to 0.2 eV on where the alloy's cell is cut. The barrier for holes, on which the type of alignment rests, failed its check, and the face's effect, alloys with In or more Al, other substrates and the gaps are unchecked.", "properties": {"barrier for electrons": {"bar": "met", "least_change_taken_as_resolved": "0.2 eV"}}, "failed": {"barrier for holes": "an error in a change of 0.133 eV, against a bar of 0.06 and 0.125 for predicting no change"}}, "warnings": "An alloy is one small ordered cell, the interfaces are undoped, and the atoms don't vibrate. Whether a layer could be grown, or would relax its strain, separate or take another structure, is untested.", "definitions": "The barrier for electrons is the second layer's conduction edge less the first's, and that for holes is the first's valence edge less the second's. Of the four methods, the last is the result, and the only one that the check against measurements speaks of. The substrate only sets the lattice in the plane. Strain is positive under tension, against a lattice that in an alloy is interpolated linearly between calculated ones.", "barriers_from_the_first_layer_into_the_second_eV": {"r²SCAN": {"electrons": 0.251, "holes": -0.125}, "HSE06": {"electrons": 0.25, "holes": -0.12}, "dielectric-dependent hybrid": {"electrons": 0.282, "holes": -0.064}, "that hybrid with spin–orbit coupling": {"electrons": 0.282, "holes": -0.065}}, "calculated_alignment": "between straddling and staggered, as one barrier is under 0.1 eV", "layers": [{"material": "β-In₀.₂₅Ga₁.₇₅O₃", "is_an_ordered_model_of_an_alloy": true, "strains_along_the_cell_vectors_in_the_plane_percent": [0.0, 0.0], "principal_strains_in_the_plane_percent": [-0.0, 0.0], "strain_along_the_growth_percent": 0.16, "mean_bonds_A": {"In–O": 2.142, "Ga–O": 2.012, "Ga–O in tetrahedra": 1.848}, "electronic_permittivity_r2scan": 3.82, "share_of_exact_exchange": 0.262, "orbitals_of_the_edges_r2scan": {"valence": {"O 2p": 0.982, "Ga 4p": 0.007, "Ga 3d": 0.006}, "conduction": {"O 2s": 0.308, "O 2p": 0.014, "In 5s": 0.106, "Ga 4s": 0.56, "Ga 4p": 0.011}}, "gap_eV": {"r²SCAN": 2.775, "HSE06": 3.904, "dielectric-dependent hybrid": 4.738, "that hybrid with spin–orbit coupling": 4.739}, "structure_before_relaxing_A": {"symbols": ["O", "O", "O", "O", "O", "O", "O", "O", "O", "O", "O", "O", "In", "Ga", "Ga", "Ga", "Ga", "Ga", "Ga", "Ga"], "cell": [[12.436, 0.0, 0.0], [0.0, 3.086, 0.0], [-1.350711, 0.0, 5.703236]], "positions": [[1.903362, 0.0, 0.627356], [8.121362, 1.543, 0.627356], [5.821123, 0.0, 1.465732], [12.039123, 1.543, 1.465732], [9.694311, 0.0, 2.492314], [3.476311, 1.543, 2.492314], [1.390978, 0.0, 3.210922], [7.608978, 1.543, 3.210922], [5.264166, 0.0, 4.237504], [-0.953834, 1.543, 4.237504], [9.181928, 0.0, 5.07588], [2.963928, 1.543, 5.07588], [7.783637, 0.0, 1.790816], [1.565637, 1.543, 1.790816], [3.301653, 0.0, 3.91242], [9.519653, 1.543, 3.91242], [11.039864, 0.0, 1.169163], [4.821864, 1.543, 1.169163], [0.045425, 0.0, 4.534073], [6.263425, 1.543, 4.534073]]}, "structure_after_relaxing_A": {"symbols": ["O", "O", "O", "O", "O", "O", "O", "O", "O", "O", "O", "O", "In", "Ga", "Ga", "Ga", "Ga", "Ga", "Ga", "Ga"], "cell": [[12.436, 0.0, 0.0], [0.0, 3.086, 0.0], [-1.35245, 0.0, 5.712294]], "positions": [[1.896034, 0.0, 0.640287], [8.156104, 1.543, 0.475237], [5.652708, 0.0, 1.379958], [12.076801, 1.543, 1.493839], [9.810449, 0.0, 2.583323], [3.416493, 1.543, 2.471235], [1.381784, 0.0, 3.21877], [7.651691, 1.543, 3.340353], [5.212701, 0.0, 4.175738], [-0.896458, 1.543, 4.297273], [9.311364, 0.0, 5.150811], [2.941379, 1.543, 5.020524], [7.748036, 0.0, 1.809482], [1.537883, 1.543, 1.804517], [3.275783, 0.0, 3.871332], [9.61594, 1.543, 4.005227], [11.103039, 0.0, 1.229887], [4.683987, 1.543, 1.100602], [0.075279, 0.0, 4.566575], [6.184502, 1.543, 4.487974]]}}, {"material": "β-Al₀.₂₅Ga₁.₇₅O₃", "is_an_ordered_model_of_an_alloy": true, "strains_along_the_cell_vectors_in_the_plane_percent": [1.95, 2.08], "principal_strains_in_the_plane_percent": [1.95, 2.08], "strain_along_the_growth_percent": -1.14, "mean_bonds_A": {"Al–O": 1.965, "Ga–O": 2.014, "Ga–O in tetrahedra": 1.856}, "electronic_permittivity_r2scan": 3.71, "share_of_exact_exchange": 0.27, "orbitals_of_the_edges_r2scan": {"valence": {"O 2p": 0.986, "Ga 3d": 0.01}, "conduction": {"O 2s": 0.308, "O 2p": 0.027, "Al 3s": 0.042, "Ga 4s": 0.615, "Ga 4p": 0.008}}, "gap_eV": {"r²SCAN": 2.901, "HSE06": 4.034, "dielectric-dependent hybrid": 4.956, "that hybrid with spin–orbit coupling": 4.956}, "structure_before_relaxing_A": {"symbols": ["O", "O", "O", "O", "O", "O", "O", "O", "O", "O", "O", "O", "Al", "Ga", "Ga", "Ga", "Ga", "Ga", "Ga", "Ga"], "cell": [[12.436, 0.0, 0.0], [0.0, 3.086, 0.0], [-1.367352, 0.0, 5.550129]], "positions": [[1.901531, 0.0, 0.610514], [8.119531, 1.543, 0.610514], [5.816847, 0.0, 1.426383], [12.034847, 1.543, 1.426383], [9.687039, 0.0, 2.425407], [3.469039, 1.543, 2.425407], [1.381609, 0.0, 3.124723], [7.599609, 1.543, 3.124723], [5.251802, 0.0, 4.123746], [-0.966198, 1.543, 4.123746], [9.167117, 0.0, 4.939615], [2.949117, 1.543, 4.939615], [7.778412, 0.0, 1.742741], [1.560412, 1.543, 1.742741], [3.290237, 0.0, 3.807389], [9.508237, 1.543, 3.807389], [11.036453, 0.0, 1.137777], [4.818453, 1.543, 1.137777], [0.032195, 0.0, 4.412353], [6.250195, 1.543, 4.412353]]}, "structure_after_relaxing_A": {"symbols": ["O", "O", "O", "O", "O", "O", "O", "O", "O", "O", "O", "O", "Al", "Ga", "Ga", "Ga", "Ga", "Ga", "Ga", "Ga"], "cell": [[12.436, 0.0, 0.0], [0.0, 3.086, 0.0], [-1.412559, 0.0, 5.552993]], "positions": [[1.83479, -0.0, 0.593899], [8.029306, 1.543, 0.650967], [5.885571, 0.0, 1.456656], [12.018185, 1.543, 1.43246], [9.593395, 0.0, 2.369033], [3.457588, 1.543, 2.410183], [1.374757, -0.0, 3.145574], [7.574287, 1.543, 3.108733], [5.228849, 0.0, 4.12448], [-1.032387, 1.543, 4.096537], [9.14952, 0.0, 4.936316], [2.983929, 1.543, 4.972604], [7.748023, -0.0, 1.743091], [1.535728, 1.543, 1.737635], [3.295673, 0.0, 3.825785], [9.465778, 1.543, 3.791673], [11.029799, -0.0, 1.158121], [4.88866, 1.543, 1.189774], [-0.042253, 0.0, 4.374466], [6.215211, 1.543, 4.411942]]}}], "superlattice": {"thicknesses_A": {"β-Al₀.₂₅Ga₁.₇₅O₃": 13.9, "β-In₀.₂₅Ga₁.₇₅O₃": 14.3}, "atoms_held": [1, 4, 7, 10, 13, 16, 19, 21, 23, 25, 26, 28, 31, 34, 37, 39, 41, 44, 46, 48, 51, 53, 54, 56, 58, 60, 63, 66, 69, 72, 75, 78, 80, 82, 85, 88, 91, 93, 95, 98], "structure_before_relaxing_A": {"symbols": ["O", "O", "O", "O", "O", "O", "O", "O", "O", "O", "O", "O", "O", "O", "O", "O", "O", "O", "O", "O", "O", "O", "O", "O", "O", "O", "O", "O", "O", "O", "Al", "Al", "Al", "Ga", "Ga", "Ga", "Ga", "Ga", "Ga", "Ga", "Ga", "Ga", "Ga", "Ga", "Ga", "Ga", "Ga", "Ga", "Ga", "Ga", "O", "O", "O", "O", "O", "O", "O", "O", "O", "O", "O", "O", "O", "O", "O", "O", "O", "O", "O", "O", "O", "O", "O", "O", "O", "O", "O", "O", "O", "O", "In", "In", "Ga", "Ga", "Ga", "Ga", "Ga", "Ga", "Ga", "Ga", "Ga", "Ga", "Ga", "Ga", "Ga", "Ga", "Ga", "Ga", "Ga", "Ga"], "cell": [[12.436, 0.0, 0.0], [0.0, 3.086, 0.0], [5.523478, 0.0, 28.163218]], "positions": [[1.83479, 0.0, 0.593899], [12.858231, 0.0, 6.146892], [11.445672, 0.0, 11.699885], [8.029306, 1.543, 0.650967], [6.616747, 1.543, 6.20396], [5.204188, 1.543, 11.756953], [5.885571, 0.0, 1.456656], [4.473012, 0.0, 7.009649], [3.060453, 0.0, 12.562642], [12.018185, 1.543, 1.43246], [10.605626, 1.543, 6.985453], [9.193067, 1.543, 12.538446], [9.593395, 0.0, 2.369033], [8.180836, 0.0, 7.922026], [6.768277, 0.0, 13.475019], [3.457588, 1.543, 2.410183], [2.045029, 1.543, 7.963176], [13.06847, 1.543, 13.516169], [1.374757, 0.0, 3.145574], [12.398198, 0.0, 8.698567], [7.574287, 1.543, 3.108733], [6.161728, 1.543, 8.661726], [5.228849, 0.0, 4.12448], [3.81629, 0.0, 9.677473], [11.403613, 1.543, 4.096537], [9.991054, 1.543, 9.64953], [9.14952, 0.0, 4.936316], [7.736961, 0.0, 10.489309], [2.983929, 1.543, 4.972604], [14.00737, 1.543, 10.525597], [7.748023, 0.0, 1.743091], [6.335464, 0.0, 7.296084], [4.922905, 0.0, 12.849077], [1.535728, 1.543, 1.737635], [12.559169, 1.543, 7.290628], [11.14661, 1.543, 12.843621], [3.295673, 0.0, 3.825785], [1.883114, 0.0, 9.378778], [9.465778, 1.543, 3.791673], [8.053219, 1.543, 9.344666], [11.029799, 0.0, 1.158121], [9.61724, 0.0, 6.711114], [8.204681, 0.0, 12.264107], [4.88866, 1.543, 1.189774], [3.476101, 1.543, 6.742767], [14.499542, 1.543, 12.29576], [12.393747, 0.0, 4.374466], [10.981188, 0.0, 9.927459], [6.215211, 1.543, 4.411942], [4.802652, 1.543, 9.964935], [10.124412, 0.0, 17.378916], [8.771962, 0.0, 23.09121], [3.948482, 1.543, 17.213866], [15.032032, 1.543, 22.92616], [13.881086, 0.0, 18.118587], [12.528636, 0.0, 23.830881], [7.869179, 1.543, 18.232468], [6.516729, 1.543, 23.944762], [5.602827, 0.0, 19.321952], [16.686377, 0.0, 25.034246], [11.644871, 1.543, 19.209864], [10.292421, 1.543, 24.922158], [10.962612, 0.0, 14.245105], [9.610162, 0.0, 19.957399], [8.257712, 0.0, 25.669693], [4.796519, 1.543, 14.366688], [15.880069, 1.543, 20.078982], [14.527619, 1.543, 25.791276], [14.793529, 0.0, 15.202073], [13.441079, 0.0, 20.914367], [12.088629, 0.0, 26.626661], [8.68437, 1.543, 15.323608], [7.33192, 1.543, 21.035902], [5.97947, 1.543, 26.748196], [6.456192, 0.0, 16.177146], [5.103742, 0.0, 21.88944], [16.187292, 0.0, 27.601734], [12.522207, 1.543, 16.046859], [11.169757, 1.543, 21.759153], [9.817307, 1.543, 27.471447], [15.976414, 0.0, 18.548111], [14.623964, 0.0, 24.260405], [9.766261, 1.543, 18.543146], [8.413811, 1.543, 24.25544], [12.856611, 0.0, 14.897667], [11.504161, 0.0, 20.609961], [10.151711, 0.0, 26.322255], [6.760768, 1.543, 15.031562], [5.408318, 1.543, 20.743856], [16.491868, 1.543, 26.45615], [6.895417, 0.0, 17.968516], [5.542967, 0.0, 23.68081], [12.912365, 1.543, 17.839231], [11.559915, 1.543, 23.551525], [9.656107, 0.0, 15.59291], [8.303657, 0.0, 21.305204], [6.951207, 0.0, 27.017498], [3.32933, 1.543, 15.514309], [14.41288, 1.543, 21.226603], [13.06043, 1.543, 26.938897]]}, "structure_after_relaxing_A": {"symbols": ["O", "O", "O", "O", "O", "O", "O", "O", "O", "O", "O", "O", "O", "O", "O", "O", "O", "O", "O", "O", "O", "O", "O", "O", "O", "O", "O", "O", "O", "O", "Al", "Al", "Al", "Ga", "Ga", "Ga", "Ga", "Ga", "Ga", "Ga", "Ga", "Ga", "Ga", "Ga", "Ga", "Ga", "Ga", "Ga", "Ga", "Ga", "O", "O", "O", "O", "O", "O", "O", "O", "O", "O", "O", "O", "O", "O", "O", "O", "O", "O", "O", "O", "O", "O", "O", "O", "O", "O", "O", "O", "O", "O", "In", "In", "Ga", "Ga", "Ga", "Ga", "Ga", "Ga", "Ga", "Ga", "Ga", "Ga", "Ga", "Ga", "Ga", "Ga", "Ga", "Ga", "Ga", "Ga"], "cell": [[12.436, 0.0, 0.0], [0.0, 3.086, 0.0], [5.523478, 0.0, 28.163218]], "positions": [[1.859611, 0.0, 0.590241], [12.858231, 0.0, 6.146892], [11.432984, 0.0, 11.71135], [7.995198, 1.543, 0.644213], [6.616747, 1.543, 6.20396], [5.229378, 1.543, 11.772368], [5.866038, 0.0, 1.421816], [4.473012, 0.0, 7.009649], [3.082131, 0.0, 12.587762], [12.029065, 1.543, 1.442773], [10.605626, 1.543, 6.985453], [9.181682, 1.543, 12.55962], [9.586429, 0.0, 2.359323], [8.180836, 0.0, 7.922026], [6.791497, 0.0, 13.538006], [3.460888, 1.543, 2.401355], [2.045029, 1.543, 7.963176], [13.073152, 1.543, 13.515111], [1.377627, 0.0, 3.14561], [12.398198, 0.0, 8.698567], [7.568034, 1.543, 3.102003], [6.161728, 1.543, 8.661726], [5.232068, 0.0, 4.116636], [3.81629, 0.0, 9.677473], [11.40091, 1.543, 4.095575], [9.991054, 1.543, 9.64953], [9.14952, 0.0, 4.936316], [7.740726, 0.0, 10.50047], [2.983929, 1.543, 4.972604], [14.018551, 1.543, 10.532683], [7.729626, 0.0, 1.742478], [6.335464, 0.0, 7.296084], [4.959744, 0.0, 12.881085], [1.544035, 1.543, 1.732491], [12.559169, 1.543, 7.290628], [11.126882, 1.543, 12.860126], [3.297447, 0.0, 3.822666], [1.883114, 0.0, 9.378778], [9.464151, 1.543, 3.788827], [8.053219, 1.543, 9.344666], [11.041319, 0.0, 1.165295], [9.61724, 0.0, 6.711114], [8.197955, 0.0, 12.286733], [4.864983, 1.543, 1.147892], [3.476101, 1.543, 6.742767], [14.513912, 1.543, 12.30308], [12.393747, 0.0, 4.374466], [10.979961, 0.0, 9.936065], [6.215211, 1.543, 4.411942], [4.807273, 1.543, 9.978766], [10.100449, 0.0, 17.365423], [8.771962, 0.0, 23.09121], [3.976687, 1.543, 17.207509], [15.032032, 1.543, 22.92616], [13.881086, 0.0, 18.118587], [12.522467, 0.0, 23.82362], [7.869179, 1.543, 18.232468], [6.524731, 1.543, 23.955002], [5.602827, 0.0, 19.321952], [16.671069, 0.0, 25.010253], [11.644871, 1.543, 19.209864], [10.305757, 1.543, 24.940145], [10.976672, 0.0, 14.26287], [9.610162, 0.0, 19.957399], [8.285511, 0.0, 25.689748], [4.785704, 1.543, 14.241446], [15.880069, 1.543, 20.078982], [14.513934, 1.543, 25.810942], [14.816643, 0.0, 15.254339], [13.441079, 0.0, 20.914367], [12.138955, 0.0, 26.646583], [8.635539, 1.543, 15.28593], [7.33192, 1.543, 21.035902], [5.952135, 1.543, 26.713937], [6.425066, 0.0, 16.154783], [5.103742, 0.0, 21.88944], [16.132886, 0.0, 27.549192], [12.520818, 1.543, 16.055171], [11.169757, 1.543, 21.759153], [9.916124, 1.543, 27.526616], [15.976414, 0.0, 18.548111], [14.60029, 0.0, 24.26525], [9.766261, 1.543, 18.543146], [8.431527, 1.543, 24.262283], [12.888384, 0.0, 14.921479], [11.504161, 0.0, 20.609961], [10.194671, 0.0, 26.356267], [6.68496, 1.543, 14.991305], [5.408318, 1.543, 20.743856], [16.469293, 1.543, 26.413645], [6.887831, 0.0, 17.952358], [5.542967, 0.0, 23.68081], [12.917925, 1.543, 17.841278], [11.559915, 1.543, 23.551525], [9.622042, 0.0, 15.57998], [8.303657, 0.0, 21.305204], [6.927099, 0.0, 26.973691], [3.385097, 1.543, 15.486522], [14.41288, 1.543, 21.226603], [13.089159, 1.543, 27.029561]]}}, "run_times": ["r²SCAN relaxation of a strained layer in the DFT code, 2 runs (20 atoms): 27 to 28 s each on 16 vCPUs (AMD EPYC).", "r²SCAN bands and permittivity of a strained layer in the DFT code, 2 runs (20 atoms): 82 to 151 s each on 16 vCPUs (AMD EPYC, Intel Xeon).", "r²SCAN, HSE06, dielectric-dependent hybrid and spin–orbit levels of a strained layer in the DFT code, 2 runs (20 atoms): 140 to 168 s each on 16 vCPUs (Intel Xeon).", "r²SCAN relaxation of the superlattice (100 atoms): 89 s on 16 vCPUs (AMD EPYC)."]}